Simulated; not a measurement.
{"formula": "SrPd3Si", "space_group": "P4/nmm", "property": "Bader charges", "method": {"name": "r²SCAN, with Bader's analysis of the density", "program": "our DFT code", "known_error": "In our tests on over 100 crystals, our DFT code's and VASP's mean charges of an element differed by 0.01 e in the median, and by about 0.3 e at most, in perchlorates, where our DFT code's match a calculation with all the electrons."}, "notes": ["Sites are numbered by element in the order of the structure's list, and are given only where an element's atoms differ by 0.05 e or more.", "A Bader charge is not an oxidation state: in a salt it's usually smaller, and in an alloy it also counts how the atoms share the space.", "Our own script averages the atoms' charges, and gives any maximum of the density on a bond between two like atoms of a non-metal or metalloid to those atoms.", "Electrons between the atoms, as in an electride, count as an atom's unless the density has a maximum there."], "caution": "The crystal's structure or ground state is in some doubt; see the notes after the results.", "structure": {"origin_choice": 2, "cell": {"a": 5.983, "c": 5.283}, "sites": [["Sr", "2a", 0.75, 0.25, 0], ["Pd", "2c", 0.25, 0.25, 0.1578], ["Pd", "4e", 0, 0, 0.5], ["Si", "2c", 0.25, 0.25, 0.7213]], "relaxed_in": "r²SCAN", "starting_structure": "a calculated one, made by putting other elements into a structure from the Materials Project or the Crystallography Open Database and relaxing it with the learned potential PET-OMat"}, "values": {"mean_charges_e": {"Sr": 1.42, "Pd": -0.64, "Si": 0.52}, "charges_of_unlike_sites_e": {"Pd1": -0.78, "Pd2": -0.58}, "mean_basin_volumes_Å3": {"Sr": 17.4, "Pd": 21.1, "Si": 14.0}}, "ground_state": {"method": "r²SCAN", "program": "our DFT code", "energy_above_hull_meV_per_atom": 50, "magnetic_order": "none"}, "notes_on_the_results": {"notes": ["The remaining notes are on the crystal's structure and ground state.", "The crystal lies 50 meV per atom above another structure of this formula, one built by analogy with a form of SrPd₃P, in space group P4mm."]}, "run_times": {"this_property": ["Our DFT code, r²SCAN single point with Bader charges (10 atoms, 490 k-points): 26 s on 4 vCPUs (AMD EPYC)."]}}